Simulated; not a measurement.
{"formula": "LaCuS2", "space_group": "P2_1/c", "property": "point defect", "of": {"defect": "Zr on La's site"}, "method": {"name": "HSE06 supercell at one k-point, with the atoms held where r²SCAN left them after a search in PBEsol, and corrected for its size", "program": "VASP 6.6.1, with our DFT code for the band gap and the permittivities, and pydefect 0.10.1 for the correction", "known_error": "Twenty donors' levels were 0.13 eV from measured ones on average, but the eight deeper than 0.1 eV were 0.3 off and the worst 1.2."}, "notes": ["Charges from +1 to −3 were calculated, in a supercell of 48 atoms whose images lie 9.9 Å apart. There, at one mean-value k-point, away from Γ, VASP relaxed 20 defect structures with PBEsol, and then, with r²SCAN, the best at each charge that the defect held. A relaxation stops, often at its first step in the second functional, once it is predicted to gain under 4 meV more in the first or 8 meV in the second, and that gain is counted. One that runs out of steps may have up to 50 meV left. The size correction (after Kumagai and Oba) uses a static permittivity of 16.2 to 20.0 by axis.", "VASP then ran HSE06 on six of the defect's structures and on the perfect cell, with the atoms held. Those are the states that were stable in r²SCAN or might become so, and the hybrid hasn't tested any other charge. The valence-band top is the perfect cell's highest level, moved by r²SCAN's step from its k-point to the true top, and the gap of 2.2 eV is HSE06's by our DFT code.", "The remaining notes are on the crystal's structure and ground state.", "A real form can lie above another if it is made at high pressure or temperature. DFT can also misrank two forms, as r²SCAN puts rutile above anatase, and hcp Co above bcc.", "r²SCAN puts Cu's and Ag's filled d levels too high, so such a compound's gap is typically 0.6 to 1.1 eV too narrow, and can close."], "caution": "Some of these results are doubtful; see the notes after them.", "structure": {"cell": {"a": 6.618, "b": 7.311, "c": 6.929, "beta": 98.05}, "sites": [["La", "4e", 0.1898, 0.0534, 0.301], ["Cu", "4e", 0.4258, 0.6608, 0.4496], ["S", "4e", 0.092, 0.7261, 0.4984], ["S", "4e", 0.4156, 0.1173, 0.725]], "relaxed_in": "r²SCAN", "starting_structure": "a measured one from the Crystallography Open Database"}, "values": {"host_band_gap_eV": 2.19, "stable_charges": [1, 0], "further_charges_may_be_stable": true, "transition_levels": [{"charges": "+1/0", "above_valence_band_eV": 1.7, "below_conduction_band_eV": 0.49}]}, "ground_state": {"method": "r²SCAN", "program": "our DFT code", "energy_above_hull_meV_per_atom": 12, "magnetic_order": "none"}, "notes_on_the_results": {"notes": ["As the Fermi level rises through the gap, the defect's charge goes from +1 to 0. (+1/0) lies 1.70 eV above the valence-band top and 0.49 eV below the conduction-band bottom. No negative state was found to be stable in the gap (but no starting structure put a second electron into the first one's distortion).", "Counting from the valence-band top, the study from r²SCAN's energies, in the same gap, has (+1/0) at 1.66 eV. That study's energy at a charge of 0 isn't plain r²SCAN's, whose self-interaction tends to spread a carrier. The trapped electron's energy is taken from its orbital, as calculated in the same structure without that carrier.", "At a charge of +1, it has 6 S at 2.62 to 2.80 Å and 3 Cu at 3.24 to 3.29 Å, where La had 7 S at 2.87 to 3.14 Å and 3 Cu at 3.36 to 3.45 Å (of which 1 S is now 3.36 Å away). At a charge of 0, with one unpaired electron and 79% of the atoms' spin on one Zr, it has 7 S at 2.65 to 3.32 Å and 3 Cu at 3.27 to 3.31 Å, where La had 7 S at 2.87 to 3.14 Å and 3 Cu at 3.36 to 3.45 Å.", "With self-interaction taken out, the study in r²SCAN traps an electron 0.53 eV from the conduction-band bottom, at a charge of 0. Methods can differ by half an eV or more on such a carrier, even on one structure.", "Where Zr has a partly filled d or f shell, its levels are less sure, since its structures and spins are r²SCAN's, and a hybrid too can misplace such a shell. Much of the conduction-band bottom lies on La, whose 4f levels r²SCAN misplaces, so the defect's levels are less sure than usual.", "Places off the site weren't searched at a charge of +1, and so small an ion may lie lower at one. Only the nearest neighbours are listed, so longer bonds may be left out.", "The remaining notes are on the crystal's structure and ground state.", "The crystal lies 12 meV per atom above another structure of this formula, one from our own calculations in space group Pnma."]}, "run_times": {"this_property": ["Our DFT code, r²SCAN single point (16 atoms, 36 k-points): 17 s on 4 vCPUs (AMD EPYC).", "Our DFT code, HSE06 single point (16 atoms, 36 k-points): 2.6 min on 16 vCPUs (AMD EPYC).", "Our DFT code, r²SCAN single point with band energies (16 atoms, 60 k-points, bands at 4 k-points): 18 s on 4 vCPUs (AMD EPYC).", "Our DFT code, r²SCAN DFPT Γ-point phonons, permittivity and Born charges with their ground state (16 atoms, 48 k-points, 5×5×5 k-mesh for the density and further k-points of its own for the field's response): 2.1 min on 16 vCPUs (AMD EPYC).", "pydefect, finite-size charge corrections, 33 runs: 2 to 3 s each on 4 vCPUs, summing to 72 s.", "Its runs, timed or not, include those on the perfect crystal, and the semilocal search for the defect's structures."]}}